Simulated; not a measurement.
{"formula": "Bi3GaS6", "space_group": "Cmc2_1", "property": "surface energy and band edges", "of": {"face": "(0 1 0)", "termination": "2 S, with S at 0.61 Å beneath it as cut"}, "method": {"name": "r²SCAN+rVV10 on a slab, with HSE06 for the band edges that are marked so", "program": "dft", "known_error": "In our tests on ten faces, ionisation energies were on average 0.4 eV off in HSE06 and 0.8 in r²SCAN, and up to 1.1 and 1.7 too low (MgO), and seven faces' affinities 0.3 and 0.4 eV off on average, and up to 0.9 and 1.2; the surface energy is untested."}, "notes": ["The band edges are the crystal's own, and leave out the face's states in the gap.", "The cut isn't flat, but goes round some atoms.", "The cut breaks 13.9 Bi–S (2.80 to 3.01 Å) bonds per nm², for the two new faces together.", "The slab is bare and stoichiometric. A learned potential (PET-OMat) chose its cut and starting positions, from which r²SCAN+rVV10 relaxed it, with its middle held. A reconstruction may have been missed.", "The remaining notes are on the crystal's structure and ground state.", "Without spin–orbit coupling, the gap in r²SCAN+rVV10 of a compound of Pb, Bi or Po can be far wider than the real one, as it is in PbTe and Bi₂Te₃.", "With spin–orbit coupling a gap in r²SCAN+rVV10 is usually too narrow, so it needn't be nearer the real one than the gap without."], "values": {"surface_energy_J_per_m2": 0.61, "ionisation_energy_eV": 6.55, "electron_affinity_eV": 4.83, "ionisation_energy_hse06_eV": 6.82, "electron_affinity_hse06_eV": 4.68, "gap_at_face_eV": 1.27, "filled_surface_states_above_valence_top_eV": 0.22, "empty_surface_states_below_conduction_bottom_eV": 0.23, "tensile_surface_stress_averaged_over_directions_N_per_m": 0.4, "outer_atoms_move_out_from_slab_middle_A": {"S": 0.06}}, "structure": {"cell": {"a": 10.984, "b": 13.597, "c": 6.538}, "sites": [["Bi", "4a", 0, 0.1019, 0], ["Bi", "8b", 0.1861, 0.3959, 0.0706], ["Ga", "4a", 0, 0.3022, 0.6146], ["S", "4a", 0, 0.2798, 0.2744], ["S", "4a", 0, 0.4553, 0.7572], ["S", "8b", 0.1608, 0.028, 0.2877], ["S", "8b", 0.1639, 0.2353, 0.7826]], "relaxed_in": "r²SCAN+rVV10", "starting_structure": "a calculated one from the Alexandria database", "slab": {"atoms": 60, "thickness_A": 20.4, "surface_cell": {"a": 6.54, "b": 10.98, "gamma": 90.0}}}, "ground_state": {"method": "r²SCAN+rVV10", "program": "dft", "energy_above_hull_meV_per_atom": 34, "magnetic_order": "none"}, "notes_on_the_results": {"notes": ["The values leave out spin–orbit coupling, which takes the crystal's gap from 1.72 to 1.21 eV, and can move both band edges.", "Another cut of this face gives 0.52 J/m²."]}, "run_times": {"this_property": ["The learned potential PET-OMat, first guess at the structure, which DFT may not use (20 atoms): 13 s on 4 vCPUs (AMD EPYC).", "The learned potential PET-OMat, screening and relaxations of candidate slabs, 4 runs (at most 128 atoms): from 2.0 min (1 face) to 10 min (13 faces) on 16 vCPUs (AMD EPYC), summing to 19 min.", "r²SCAN+rVV10 relaxation in a fixed cell, 11 runs (cell with vacuum): from 24 s (40 atoms, 6 k-points, 5 steps) to 2.6 min (100 atoms, 3 k-points, 16 steps) on 16 vCPUs (AMD EPYC), summing to 9.9 min.", "r²SCAN+rVV10 relaxation in a fixed cell (60 atoms, 3 k-points, cell with vacuum, 8 steps): 3.2 min on 4 vCPUs (Intel Xeon Platinum 8488C).", "r²SCAN+rVV10 single point, 18 runs: from 11 s (40 atoms, 4 k-points, cell with vacuum) to 2.5 min (60 atoms, 49 k-points, cell with vacuum) on 16 vCPUs (AMD EPYC), summing to 12 min.", "r²SCAN+rVV10 single point, 6 runs: from 21 s (20 atoms, 48 k-points) to 47 s (40 atoms, 4 k-points, cell with vacuum) on 4 vCPUs, summing to 3.5 min.", "r²SCAN+rVV10 single point with band energies, 6 runs (cell with vacuum): from 65 s (60 atoms, 8 k-points, bands at 14 k-points) to 3.7 min (100 atoms, 8 k-points, bands at 14 k-points) on 16 vCPUs (AMD EPYC), summing to 11 min.", "r²SCAN+rVV10 single point with band energies, 2 runs (20 atoms, bands at 1 k-point): 18 s (16 k-points) and 25 s (36 k-points) on 4 vCPUs (AMD EPYC).", "HSE06 single point with band energies (20 atoms, 36 k-points, bands at 6 k-points): 45 s on 32 vCPUs (AMD EPYC).", "HSE06 single point, 5 runs (cell with vacuum): from 56 s (40 atoms, 4 k-points) to 2.0 min (60 atoms, 2 k-points) on 16 vCPUs (AMD EPYC), summing to 6.3 min.", "Together these used 16 vCPU-hours.", "These runs were for 7 cuts of its faces together."]}}